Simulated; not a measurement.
{"formula": "Bi3NF6", "space_group": "Pbcm", "property": "refractive index and optical absorption", "method": {"name": "r²SCAN with spin–orbit coupling, by independent particles, with the shift that would give HSE06's gap without the coupling, and without excitons, local fields or phonons", "program": "dft", "known_error": "In our tests it missed 15 measured gaps of compounds of Tl, Pb or Bi by 0.4 eV on average, mostly too low, and eight refractive indices were 4% too high."}, "notes": ["Each transition is smeared by 0.1 eV, which limits how well an onset is placed.", "The remaining notes are on the crystal's structure and ground state.", "Without spin–orbit coupling, the gap in r²SCAN of a compound of Pb, Bi or Po can be far wider than the real one, as it is in PbTe and Bi₂Te₃.", "With spin–orbit coupling a gap in r²SCAN is usually too narrow, so it needn't be nearer the real one than the gap without."], "caution": "The crystal's structure or ground state is in some doubt; see the notes after the results.", "structure": {"cell": {"a": 5.791, "b": 5.712, "c": 18.61}, "sites": [["Bi", "4d", 0.2187, 0.0293, 0.25], ["Bi", "8e", 0.2968, 0.0098, 0.5685], ["N", "4c", 0.5133, 0.25, 0], ["F", "4c", 0.0087, 0.25, 0], ["F", "4d", 0.3908, 0.3795, 0.25], ["F", "8e", 0.028, 0.736, 0.1784], ["F", "8e", 0.3742, 0.047, 0.1281]], "relaxed_in": "r²SCAN", "starting_structure": "a calculated one from the Materials Project"}, "values": {"refractive_index_at_long_wavelengths": 2.03, "electronic_permittivity": 4.13, "refractive_index_at_589_nm": 2.1, "refractive_index_at_589_nm_by_polarisation": {"along a": 2.07, "along b": 2.18, "along c": 2.05}, "birefringence_at_long_wavelengths": 0.104, "birefringence_at_589_nm": 0.129, "abbe_number": 21, "onset_of_direct_absorption_at_1_per_μm_eV": 3.74, "onset_above_band_gap_eV": 0.1, "onset_of_direct_absorption_at_10_per_μm_eV": 4.62, "direct_absorption_at_589_nm_per_μm": 0, "efficiency_of_an_ideal_solar_cell_0.5_μm_thick_by_direct_absorption_percent": 0.5}, "ground_state": {"method": "r²SCAN", "program": "dft", "energy_above_hull_meV_per_atom": 66, "magnetic_order": "none"}, "notes_on_the_results": {"notes": ["Every transition is moved up by 0.70 eV, which without the coupling would make the least direct gap 3.99 eV, as in HSE06. The coupling narrows r²SCAN's least direct gap by 0.31 eV, to 2.97 eV, which the shift makes 3.68 eV. It narrows r²SCAN's band gap by 0.33 eV, and the same change turns the 3.97 eV in HSE06 into 3.64 eV.", "Some polarisation reaches 1 per μm at 3.69 eV, and at 4.10 eV all of them do, a spread of 0.41 eV. By axis, it is first reached at 4.10 eV along a, 3.69 eV along b and 3.92 eV along c.", "Up to 11 eV, the mean ε₂, smoothed, has peaks of 5.6 at 5.9 eV and 6.0 at 8.0 eV.", "Without the coupling, by the same functional and shift, absorption would reach 1 per μm at 4.39 eV, which is 0.42 eV above its band gap of 3.97 eV; the spread between polarisations would be 0.47 eV; the index at 589 nm would be 2.04; the Abbe number would be 27.9; a film's efficiency would be 0.0%.", "The remaining notes are on the crystal's structure and ground state.", "The ground state's band edges weren't searched for again with spin–orbit coupling, so its gap with that may be too wide."]}, "run_times": {"this_property": ["r²SCAN single point (40 atoms, 18 k-points): 35 s on 4 vCPUs (AMD EPYC).", "r²SCAN single point (40 atoms, 80 k-points): 21 s on 16 vCPUs (AMD EPYC).", "HSE06 single point with band energies (40 atoms, 12 k-points, bands at 7 k-points): 66 s on 16 vCPUs (AMD EPYC).", "r²SCAN+SOC single point with band energies (40 atoms, 18 k-points, with a search for the band edges over many further k-points): 59 s on 16 vCPUs (AMD EPYC).", "r²SCAN+SOC single point with independent-particle optics (40 atoms, 50 k-points, 400-point k-mesh for the optics, 254 empty bands): 1.9 h on 32 vCPUs (AMD EPYC).", "r²SCAN single point with independent-particle optics, 2 runs (40 atoms, 127 empty bands): 6.9 min (50 k-points, 400-point k-mesh for the optics) and 11 min (32 k-points) on 16 vCPUs (AMD EPYC).", "Together these used 65 vCPU-hours."]}}